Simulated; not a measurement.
{"formula": "BaSi6N8", "space_group": "Imm2", "property": "surface energy and band edges", "of": {"face": "(0 1 0)", "termination": "2 N, with N at 0.18 Å beneath it as cut"}, "method": {"name": "r²SCAN on a slab, with HSE06 for the band edges that are marked so", "program": "dft", "known_error": "In our tests on ten faces, ionisation energies were on average 0.4 eV off in HSE06 and 0.8 in r²SCAN, and up to 1.1 and 1.7 too low (MgO), and seven faces' affinities 0.3 and 0.4 eV off on average, and up to 0.9 and 1.2; the surface energy is untested."}, "notes": ["The band edges are the crystal's own, and leave out the face's states in the gap.", "The cut breaks 10.4 Si–N (1.75 Å) and 5.2 Ba–N (3.05 Å) bonds per nm², for the two new faces together.", "The slab is bare and stoichiometric. A learned potential (PET-OMat) chose its cut and starting positions, from which r²SCAN relaxed it, with its middle held. A reconstruction may have been missed.", "The remaining notes are on the crystal's structure and ground state.", "The gap in r²SCAN is typically 20 to 30% too narrow, by our tests."], "caution": "Some of these results are doubtful; see the notes after them.", "values": {"surface_energy_J_per_m2": 2.37, "ionisation_energy_eV": 6.1, "electron_affinity_eV": 2.32, "ionisation_energy_hse06_eV": 6.62, "electron_affinity_hse06_eV": 2.1, "gap_at_face_eV": 2.55, "filled_surface_states_above_valence_top_eV": 0.42, "empty_surface_states_below_conduction_bottom_eV": 0.8, "tensile_surface_stress_averaged_over_directions_N_per_m": -0.8, "outer_atoms_move_out_from_slab_middle_A": {"N": -0.13}}, "structure": {"cell": {"a": 7.938, "b": 9.356, "c": 4.841}, "sites": [["Ba", "2a", 0, 0, 0], ["Si", "4d", 0, 0.3715, 0.4835], ["Si", "8e", 0.2011, 0.3392, 0.9884], ["N", "4c", 0.2154, 0, 0.5445], ["N", "4d", 0, 0.3176, 0.1386], ["N", "8e", 0.1794, 0.2982, 0.6371]], "relaxed_in": "r²SCAN", "starting_structure": "a calculated one from the Materials Project", "slab": {"atoms": 75, "thickness_A": 23.4, "surface_cell": {"a": 4.84, "b": 7.94, "gamma": 90.0}}}, "ground_state": {"method": "r²SCAN", "program": "dft", "energy_above_hull_meV_per_atom": 0, "magnetic_order": "none"}, "notes_on_the_results": {"notes": ["The face's states suggest that broken Si–N bonds are left dangling, and a face that rebonds can have a far lower energy and other band edges."]}, "run_times": {"this_property": ["The learned potential PET-OMat, first guess at the structure, which DFT may not use (15 atoms): 12 s on 4 vCPUs (AMD EPYC).", "The learned potential PET-OMat, screening and relaxations of candidate slabs, 4 runs (at most 128 atoms): from 3.3 min (1 face) to 9.4 min (12 faces) on 16 vCPUs, summing to 22 min.", "r²SCAN single point, 12 runs: from 9 s (60 atoms, 4 k-points, cell with vacuum) to 6.8 min (150 atoms, 45 k-points, cell with vacuum) on 16 vCPUs, summing to 23 min.", "r²SCAN single point, 13 runs: from 10 s (15 atoms, 96 k-points) to 3.9 min (30 atoms, 576 k-points) on 4 vCPUs, summing to 12 min.", "r²SCAN single point, 2 runs (cell with vacuum): 4 s (75 atoms, 16 k-points) and 5 s (150 atoms, 9 k-points) on one H100 GPU.", "r²SCAN relaxation in a fixed cell, 2 runs (60 atoms, cell with vacuum): 71 s (6 k-points, 7 steps) and 7.0 min (8 k-points, 6 steps) on 4 vCPUs (AMD EPYC).", "r²SCAN relaxation in a fixed cell (90 atoms, 6 k-points, cell with vacuum, 6 steps): 5 s on one H100 GPU.", "r²SCAN relaxation in a fixed cell, 3 runs (cell with vacuum): from 24 s (45 atoms, 12 k-points, 6 steps) to 57 s (90 atoms, 8 k-points, 7 steps) on 16 vCPUs (Intel Xeon), summing to 2.0 min.", "r²SCAN single point with band energies, 3 runs (cell with vacuum): from 51 s (75 atoms, 15 k-points, bands at 22 k-points) to 2.4 min (90 atoms, 10 k-points, bands at 18 k-points) on 16 vCPUs (Intel Xeon), summing to 4.9 min.", "r²SCAN single point with band energies, 2 runs (15 atoms, bands at 1 k-point): 4 s (45 k-points) and 5 s (32 k-points) on 4 vCPUs (Intel Xeon).", "HSE06 single point with band energies (15 atoms, 32 k-points, bands at 2 k-points): 14 s on 16 vCPUs (AMD EPYC).", "HSE06 single point, 3 runs (cell with vacuum): from 46 s (60 atoms, 3 k-points) to 96 s (45 atoms, 6 k-points) on 16 vCPUs (Intel Xeon), summing to 3.2 min.", "Together these used 16 vCPU-hours and 15 s of an H100.", "These runs were for 7 cuts of its faces together."]}}